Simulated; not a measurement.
{"subject": "Diffusion of Cl in place of Cu, with one Cu vacancy, along the (211) twin boundary of CuAl2 (θ phase)", "series": ["Vacancies, alone or with a guest, diffusing along the (211) twin boundary of CuAl2 (θ phase), in which the moving element changes", "Diffusion of Cl in place of Cu, with one Cu vacancy, along grain boundaries of CuAl2 (θ phase), in which the boundary changes"], "method": "Plane-wave PAW r²SCAN, at a cutoff of 450 eV, with no spin–orbit coupling, zero-point energy, tunnelling or entropy. The periodic cell has 144 sites and one defect, 8.4 Å from its images. Its size is fixed, as are the atoms at its second boundary, 14.1 Å away. The perfect crystal's cell has 96 sites, and meshes that are about as dense. A learned potential proposed the defect's forms and the hops between them, some of several atoms at once, within about 4.5 Å of the boundary. An optimiser of ours then relaxed on r²SCAN's forces the forms that might be lowest, and the forms and saddles of the lowest routes, aiming at 0.03 eV/Å, on 5 k-points and with a Gaussian smearing of 0.25 eV. Those runs had no spin. It passed by those of the host's hops that the potential, corrected by the case's DFT results, put about 0.3 eV or more under their route's top. Hops in which atoms pass from site to site in a ring round the cell, or that take an antisite about half its width from the rest of the defect, were left out. Each relaxed hop was traced from end to end, in steps that move no atom by more than about 1 Å, so a short one may have no points but its ends and its top. No frequencies were calculated. Each energy is a single point on 27 k-points, with a search for lower electronic states, extrapolated from a smearing of 0.15 eV. There the program solves a few k-points and interpolates to the rest, and the search's trials take a coarser mesh. The other methods are such single points on r²SCAN's deciding structures, on 27 k-points, scaled to their own volume of CuAl2: PBEsol (390 eV, lengths × 1.0011) and RPBE (390 eV, lengths × 1.0199). Lengths, charges and moments are r²SCAN's. A route is a chain of hops that carries Cl on without end, at least partly along the named direction, and its migration barrier is its highest point over that defect's lowest form. A guest and its vacancy or extra atom travel together, within about half the cell's width, so routes on which they part are left out. Of the host's atoms only Cu was sent from site to site, so forms and routes with antisites weren't sought, though any that turned up count. They could raise or lower the barrier. Each migration barrier counts from the lowest state in its own cell, so where the boundary binds the mover it can have a higher one than the crystal and still carry more.", "known_errors": "In random cases without a gap, a second search, twice as hard and on another potential, changed the easiest direction's value by 0.03 eV on average (2% of the mean value), and by over 0.1 eV in 4 of 32, and the other direction's by 0.02 eV on average (1% of the mean value), and by over 0.1 eV in 3 of 32. In tests, mostly of metals' grain boundaries, a new search in a cell of about twice the area changed the easiest direction's value by 0.15 eV on average (8% of the mean value), and by over 0.1 eV in 7 of 12, and the other direction's by 0.13 eV on average (6% of the mean value), and by over 0.1 eV in 3 of 11. One ordered boundary or interface at 0 K isn't a real one, which is more disordered and has many routes. ", "lab_check": "Too few measurements could be compared to pass or fail our migration barriers in conducting compounds. The mean error of r²SCAN was 1.56 eV for 3 loosely measured activation energies of guests in films of TiN (205% of their size, with all of ours too high). Such measurements disagree widely, and a film may have open gaps between its grains.", "clean_boundary": {"method": "r²SCAN", "crystal": "θ phase", "disorientation_deg": 68.16, "energy_J_m2": 0.283, "excess_volume_A": -0.0, "work_of_separation_J_m2": 2.2, "roomiest_hole_radius_A": 2.11, "roomiest_hole_radius_in_the_bulk_A": 1.85, "repeat_in_coincidence_cells": 1, "found_by": "A search of 873 trials on interatomic potentials, ranked by the learned PET-MAD, varied the grains' slide, the boundary's number of atoms and its repeat, at the crystal's composition. r²SCAN relaxed the lowest candidates, and this is the lowest of those that ended soundly, or the simplest that ties with it."}, "doubts": ["At the boundary a lone Cu vacancy's lowest route passes through antisites in r²SCAN. Those weren't sought systematically beside the guest, so the guest's barrier may be too high, and its values don't compare with that vacancy's.", "Some of these results are doubtful; see the notes after them."], "in_the_perfect_crystal": [{"defect": "Cl in place of Cu, with one Cu vacancy", "searched": {"PET-MAD": {"starts": 111, "forms": 48, "paths": 224}, "r²SCAN": {"forms": 7, "paths": 4, "further_tops_looked_at": 10}}, "forms": [{"form": "A", "Cl": {"neighbours_A": {"Al": [2.32, 2.51, 2.54]}, "next_atom_beyond_those_A": 2.87, "Voronoi_volume_A3": 19.0, "from_the_nearest_Cu_site_A": 2.43}, "antisites": ["Al on Cu, 2.4 Å from the empty site"], "atoms_between_sites": ["Cl"], "element_of_the_empty_site": "Cu", "emptiest_Cu_site_before_it_was_emptied": {"neighbours_A": {"Cu": [2.4, 2.4], "Al": [2.56, 2.56, 2.56, 2.56, 2.56, 2.56, 2.56, 2.56]}, "next_atom_beyond_those_A": 4.24, "Voronoi_volume_A3": 12.1}, "nearest_atom_to_that_site_now_A": 2.17, "Cl_to_that_A": 2.43, "host_atoms_well_off_their_sites": 1, "over_the_lowest_form_eV": {"r²SCAN": 0.0}}, {"form": "B", "Cl": {"neighbours_A": {"Al": [2.31, 2.52, 2.54]}, "next_atom_beyond_those_A": 2.89, "Voronoi_volume_A3": 19.3, "from_the_nearest_Cu_site_A": 2.42}, "antisites": ["Al on Cu, 4.9 Å from the empty site"], "atoms_between_sites": ["Cl"], "element_of_the_empty_site": "Cu", "emptiest_Cu_site_before_it_was_emptied": {"neighbours_A": {"Cu": [2.4, 2.4], "Al": [2.56, 2.56, 2.56, 2.56, 2.56, 2.56, 2.56, 2.56]}, "next_atom_beyond_those_A": 4.24, "Voronoi_volume_A3": 12.1}, "nearest_atom_to_that_site_now_A": 2.35, "Cl_to_that_A": 2.42, "host_atoms_well_off_their_sites": 1, "over_the_lowest_form_eV": {"r²SCAN": 0.06}}, {"form": "C", "Cl": {"neighbours_A": {"Cu": [2.49, 3.09], "Al": [2.49, 2.63, 2.82, 2.86, 3.11]}, "next_atom_beyond_those_A": 3.2, "Voronoi_volume_A3": 18.7, "from_the_nearest_Cu_site_A": 2.01}, "antisites": ["Al on Cu, 4.9 Å from the empty site"], "atoms_between_sites": ["Cl"], "element_of_the_empty_site": "Cu", "emptiest_Cu_site_before_it_was_emptied": {"neighbours_A": {"Cu": [2.4, 2.4], "Al": [2.56, 2.56, 2.56, 2.56, 2.56, 2.56, 2.56, 2.56]}, "next_atom_beyond_those_A": 4.24, "Voronoi_volume_A3": 12.1}, "nearest_atom_to_that_site_now_A": 0.13, "Cl_to_that_A": 3.33, "host_atoms_well_off_their_sites": 1, "over_the_lowest_form_eV": {"r²SCAN": 0.17}}, {"form": "D", "Cl": {"neighbours_A": {"Al": [2.39, 2.39, 2.41]}, "next_atom_beyond_those_A": 2.76, "Voronoi_volume_A3": 18.2, "from_the_nearest_Cu_site_A": 2.72}, "antisites": ["Al on Cu, 2.6 Å from the empty site", "Al on Cu, 4.2 Å from the empty site"], "atoms_between_sites": ["Cl"], "element_of_the_empty_site": "Al", "emptiest_Cu_site_before_it_was_emptied": {"neighbours_A": {"Cu": [2.4, 2.4], "Al": [2.56, 2.56, 2.56, 2.56, 2.56, 2.56, 2.56, 2.56]}, "next_atom_beyond_those_A": 4.24, "Voronoi_volume_A3": 12.1}, "nearest_atom_to_that_site_now_A": 0.16, "Cl_to_that_A": 2.72, "host_atoms_well_off_their_sites": 2, "over_the_lowest_form_eV": {"r²SCAN": 1.2}}], "main_hops": [{"hop": 1, "between_forms": ["D", "B"], "atoms_that_move_A": [["Al", 2.33], ["Al", 2.23]], "Al_at_the_top": {"neighbours_A": {"Cu": [2.34, 2.44], "Al": [2.66, 2.67, 2.74, 2.8, 2.82, 2.84, 2.91], "Cl": [2.81]}, "next_atom_beyond_those_A": 3.84, "Voronoi_volume_A3": 15.4}, "top_over_its_two_ends_eV": {"r²SCAN": [0.11, 1.24]}, "top_over_the_lowest_form_eV": {"r²SCAN": 1.3}}, {"hop": 2, "between_forms": ["one that isn't listed", "one that isn't listed"], "atoms_that_move_A": [["Cl", 2.91]], "Cl_at_the_top": {"neighbours_A": {"Al": [2.25, 2.25]}, "next_atom_beyond_those_A": 2.94, "Voronoi_volume_A3": 20.4}, "top_over_the_lowest_form_eV": {"r²SCAN": 1.32}}, {"hop": 3, "between_forms": ["D", "C"], "atoms_that_move_A": [["Al", 2.31], ["Cl", 1.73]], "Cl_at_the_top": {"neighbours_A": {"Al": [2.4, 2.41, 2.41]}, "next_atom_beyond_those_A": 2.77, "Voronoi_volume_A3": 18.4}, "top_over_its_two_ends_eV": {"r²SCAN": [0.17, 1.2]}, "top_over_the_lowest_form_eV": {"r²SCAN": 1.37}}], "lowest_route_in_any_direction": {"hops_in_a_repeat": 20, "repeat_A": 4.8, "highest_hop": 3, "migration_barrier_eV": {"r²SCAN": 1.37, "PBEsol": 1.33, "RPBE": 1.17}}}], "at_the_boundary": [{"defect": "Cl in place of Cu, with one Cu vacancy", "searched": {"PET-MAD": {"starts": 542, "forms": 387, "paths": 437}, "r²SCAN": {"forms": 12, "paths": 8, "further_tops_looked_at": 3}}, "forms": [{"form": "A", "Cl": {"height_A": 1.04, "neighbours_A": {"Al": [2.39, 2.42, 2.63], "Cu": [2.53]}, "next_atom_beyond_those_A": 3.15, "Voronoi_volume_A3": 19.5, "from_the_nearest_Cu_site_A": 1.88}, "antisites": ["Al on Cu, 4.2 Å from the empty site"], "atoms_between_sites": ["Cl"], "element_of_the_empty_site": "Cu", "emptiest_Cu_site_before_it_was_emptied": {"height_A": 0.71, "neighbours_A": {"Cu": [2.38, 2.42, 2.47], "Al": [2.54, 2.55, 2.56, 2.57, 2.64, 2.67, 2.78]}, "next_atom_beyond_those_A": 3.09, "Voronoi_volume_A3": 12.7}, "nearest_atom_to_that_site_now_A": 0.12, "Cl_to_that_A": 2.54, "host_atoms_well_off_their_sites": 1, "over_the_lowest_form_eV": {"r²SCAN": 0.0}}, {"form": "B", "Cl": {"height_A": 1.22, "neighbours_A": {"Al": [2.29], "Cu": [2.33]}, "next_atom_beyond_those_A": 2.61, "Voronoi_volume_A3": 19.0, "from_the_nearest_Cu_site_A": 1.52}, "antisites": ["Al on Cu, 4.2 Å from the empty site"], "atoms_between_sites": ["Cl"], "element_of_the_empty_site": "Cu", "emptiest_Cu_site_before_it_was_emptied": {"height_A": 0.71, "neighbours_A": {"Cu": [2.38, 2.42, 2.47], "Al": [2.54, 2.55, 2.56, 2.57, 2.64, 2.67, 2.78]}, "next_atom_beyond_those_A": 3.09, "Voronoi_volume_A3": 12.7}, "nearest_atom_to_that_site_now_A": 0.26, "Cl_to_that_A": 5.21, "host_atoms_well_off_their_sites": 1, "over_the_lowest_form_eV": {"r²SCAN": 0.51}}, {"form": "C", "Cl": {"height_A": 1.59, "neighbours_A": {"Al": [2.26], "Cu": [2.45]}, "next_atom_beyond_those_A": 2.93, "Voronoi_volume_A3": 19.4, "from_the_nearest_Cu_site_A": 1.18}, "antisites": ["Al on Cu, 4.2 Å from the empty site", "Cu on Al, 2.6 Å from the empty site"], "atoms_between_sites": ["Cl"], "element_of_the_empty_site": "Cu", "emptiest_Cu_site_before_it_was_emptied": {"height_A": 0.71, "neighbours_A": {"Cu": [2.38, 2.42, 2.47], "Al": [2.54, 2.55, 2.56, 2.57, 2.64, 2.67, 2.78]}, "next_atom_beyond_those_A": 3.09, "Voronoi_volume_A3": 12.7}, "nearest_atom_to_that_site_now_A": 0.26, "Cl_to_that_A": 4.3, "host_atoms_well_off_their_sites": 2, "over_the_lowest_form_eV": {"r²SCAN": 0.56}}, {"form": "D", "Cl": {"height_A": 1.54, "neighbours_A": {"Al": [2.26, 2.46]}, "next_atom_beyond_those_A": 2.83, "Voronoi_volume_A3": 20.2, "from_the_nearest_Cu_site_A": 1.05}, "antisites": ["Al on Cu, 4.2 Å from the empty site"], "atoms_between_sites": ["Cl", "Cu"], "element_of_the_empty_site": "Cu", "emptiest_Cu_site_before_it_was_emptied": {"height_A": 0.71, "neighbours_A": {"Cu": [2.38, 2.42, 2.47], "Al": [2.54, 2.55, 2.56, 2.57, 2.64, 2.67, 2.78]}, "next_atom_beyond_those_A": 3.09, "Voronoi_volume_A3": 12.7}, "nearest_atom_to_that_site_now_A": 0.46, "Cl_to_that_A": 4.48, "host_atoms_well_off_their_sites": 2, "over_the_lowest_form_eV": {"r²SCAN": 0.72}}, {"form": "E", "Cl": {"height_A": 1.56, "neighbours_A": {"Al": [2.28, 2.37]}, "next_atom_beyond_those_A": 2.72, "Voronoi_volume_A3": 20.0, "from_the_nearest_Cu_site_A": 1.07}, "emptiest_Cu_site_before_it_was_emptied": {"height_A": 0.71, "neighbours_A": {"Cu": [2.38, 2.42, 2.47], "Al": [2.54, 2.55, 2.56, 2.57, 2.64, 2.67, 2.78]}, "next_atom_beyond_those_A": 3.09, "Voronoi_volume_A3": 12.7}, "nearest_atom_to_that_site_now_A": 1.27, "Cl_to_that_A": 4.9, "host_atoms_well_off_their_sites": 3, "over_the_lowest_form_eV": {"r²SCAN": 1.59}}], "main_hops": [{"hop": 1, "between_forms": ["D", "one that isn't listed"], "atoms_that_move_A": [["Cu", 2.79], ["Al", 2.23]], "Cu_at_the_top": {"height_A": 1.1, "neighbours_A": {"Al": [2.25, 2.33, 2.41, 2.47, 2.48, 2.52], "Cu": [2.33]}, "next_atom_beyond_those_A": 3.0, "Voronoi_volume_A3": 12.5}, "top_over_the_lowest_form_eV": {"r²SCAN": 1.6}}, {"hop": 2, "between_forms": ["D", "B"], "atoms_that_move_A": [["Al", 3.2], ["Cu", 3.04], ["Cl", 1.87]], "Cl_at_the_top": {"height_A": 0.87, "neighbours_A": {"Al": [2.25, 2.41, 2.49]}, "next_atom_beyond_those_A": 2.96, "Voronoi_volume_A3": 18.8}, "top_over_its_two_ends_eV": {"r²SCAN": [0.94, 1.15]}, "top_over_the_lowest_form_eV": {"r²SCAN": 1.66}}, {"hop": 3, "between_forms": ["E", "C"], "atoms_that_move_A": [["Al", 2.72], ["Cu", 2.01], ["Al", 1.57], ["Al", 1.54], ["Al", 1.01]], "Al_at_the_top": {"height_A": 1.42, "neighbours_A": {"Cu": [2.32, 2.63, 2.9], "Al": [2.53, 2.63, 2.65, 2.99, 3.08, 3.09], "Cl": [2.96]}, "next_atom_beyond_those_A": 3.52, "Voronoi_volume_A3": 16.7}, "top_over_its_two_ends_eV": {"r²SCAN": [0.12, 1.15]}, "top_over_the_lowest_form_eV": {"r²SCAN": 1.71}}], "lowest_route_along_[01-1]": {"highest_hop": 3, "migration_barrier_eV": {"r²SCAN": 1.71, "PBEsol": 1.7, "RPBE": 1.45}}, "lowest_route_along_the_normal_to_[01-1]": {"highest_hop": 3, "migration_barrier_eV": {"r²SCAN": 1.71, "PBEsol": 1.7, "RPBE": 1.45}}}], "result": {"in the perfect crystal": {"migration_barrier_eV": {"r²SCAN": 1.37, "PBEsol": 1.33, "RPBE": 1.17}}, "along [01-1]": {"migration_barrier_eV": {"r²SCAN": 1.71, "PBEsol": 1.7, "RPBE": 1.45}}, "along the normal to [01-1]": {"migration_barrier_eV": {"r²SCAN": 1.71, "PBEsol": 1.7, "RPBE": 1.45}}, "segregation_energy_eV_negative_if_bound": {"r²SCAN": -1.11, "PBEsol": -1.11, "RPBE": -0.98}, "easiest_top_over_the_lowest_state_in_the_perfect_crystal_eV": {"r²SCAN": 0.6, "PBEsol": 0.6, "RPBE": 0.47}, "easiest_direction_less_the_perfect_crystal_eV": {"r²SCAN": 0.34, "PBEsol": 0.37, "RPBE": 0.28}, "agreement": "The methods agree on the sign. In r²SCAN, PBEsol and RPBE the migration barrier is higher along the boundary. They span 0.09 eV, or 24% of the largest.", "with_the_segregation_energy_counted": {"about": "That difference plus the segregation energy is the change in the activation energy of the flux that this defect carries, while it's dilute and in equilibrium with the perfect crystal. A strongly bound one soon fills its sites, and then gains less. Another defect may carry more.", "easiest_direction_less_the_perfect_crystal_eV": {"r²SCAN": -0.77, "PBEsol": -0.74, "RPBE": -0.7}, "agreement": "The methods agree on the sign. In r²SCAN, PBEsol and RPBE that flux has a lower activation energy along the boundary. They span 0.07 eV, or 9% of the largest."}, "log10_rates": {"about": "The common logarithm of (kT/h) exp(−E/kT), per second, with that migration barrier as E. The prefactor is assumed, and entropies and correlation are left out, so it may be off by a few powers of ten. It's for a defect that is already there.", "at_100_C": {"easiest direction": {"r²SCAN": -10.2, "PBEsol": -10.1, "RPBE": -6.7, "spread": 3.5}, "perfect crystal": {"r²SCAN": -5.6, "PBEsol": -5.1, "RPBE": -2.9, "spread": 2.7}}, "at_400_C": {"easiest direction": {"r²SCAN": 0.3, "PBEsol": 0.4, "RPBE": 2.3, "spread": 2.0}, "perfect crystal": {"r²SCAN": 2.9, "PBEsol": 3.2, "RPBE": 4.4, "spread": 1.5}}}}, "structures": {"of": "Cl in place of Cu, with one Cu vacancy, at the boundary, relaxed in r²SCAN", "cell_A": [[6.8402, -4.8015, 0.0], [1.689, 9.603, 0.0], [0.0, 0.0, 28.1067]], "boundary_at_z_A": 14.05, "symbols": "Al Al Al Al Al Al Al Al Al Al Al Al Al Al Al Al Cu Cu Cu Cu Cu Cu Cu Cu Al Al Al Al Al Al Al Al Al Al Al Al Al Al Al Al Al Al Al Al Al Al Al Al Al Al Al Al Al Al Al Al Al Al Al Al Al Al Al Al Al Al Al Al Al Al Al Al Al Al Al Al Al Al Al Al Al Al Al Al Al Al Al Al Al Al Al Al Al Al Al Al Al Al Al Al Al Al Al Al Cu Cu Cu Cu Cu Cu Cu Cu Cu Cu Cu Cu Cu Cu Cu Cu Cu Cu Cu Cu Cu Cu Cu Cu Cu Cu Cu Cu Cu Cu Cu Cu Cu Cu Cu Cu Cu Cu Cl", "lowest_form_A": [[5.3, 4.05, 1.02], [6.82, 1.18, 1.32], [2.38, 4.43, 1.5], [3.8, 1.88, 1.7], [5.43, 0.67, 26.75], [0.71, 0.08, 27.03], [3.82, 3.08, 27.09], [7.02, 2.82, 27.39], [6.14, 8.85, 1.02], [7.67, 5.98, 1.32], [3.22, 9.23, 1.5], [4.64, 6.68, 1.7], [6.27, 5.47, 26.75], [1.55, 4.88, 27.03], [4.67, 7.88, 27.09], [7.87, 7.62, 27.39], [1.46, 2.08, 0.71], [7.63, 3.55, 1.82], [1.59, 2.34, 26.37], [3.09, 0.71, 27.65], [2.31, 6.88, 0.71], [8.48, 8.35, 1.82], [2.43, 7.14, 26.37], [3.93, 5.51, 27.65], [1.45, 2.06, 3.26], [3.84, 4.24, 3.67], [6.14, 2.62, 3.7], [8.47, 4.72, 4.0], [5.28, 0.23, 5.6], [7.63, 2.38, 5.92], [2.28, 0.76, 6.04], [4.63, 2.92, 6.33], [2.26, 3.16, 7.93], [3.76, 0.53, 8.26], [6.95, 3.71, 8.32], [0.78, 1.04, 8.68], [6.1, 1.34, 10.24], [0.77, 3.46, 10.54], [3.11, 1.85, 10.68], [5.42, 4.04, 10.96], [3.08, 4.21, 12.58], [7.56, 4.88, 12.73], [4.64, 1.68, 12.92], [1.59, 2.12, 13.22], [3.17, 0.78, 15.07], [1.76, 3.56, 15.42], [6.14, 0.24, 15.62], [4.67, 2.9, 15.79], [7.13, 2.73, 17.47], [4.72, 0.56, 17.79], [2.4, 2.13, 17.74], [0.17, 0.03, 18.18], [3.27, 4.58, 19.69], [0.96, 2.41, 20.02], [6.27, 4.04, 20.16], [3.9, 1.9, 20.43], [6.27, 1.66, 22.05], [4.77, 4.29, 22.37], [1.6, 1.1, 22.44], [7.76, 3.79, 22.78], [2.43, 3.49, 24.34], [7.75, 1.4, 24.61], [5.38, 3.0, 24.83], [3.07, 0.8, 25.1], [2.29, 6.86, 3.26], [4.69, 9.04, 3.67], [6.99, 7.42, 3.7], [9.31, 9.52, 4.0], [6.13, 5.04, 5.6], [8.47, 7.18, 5.92], [3.13, 5.56, 6.04], [5.47, 7.72, 6.33], [3.12, 7.98, 7.94], [4.62, 5.34, 8.25], [7.79, 8.51, 8.33], [1.62, 5.86, 8.64], [6.94, 6.18, 10.24], [1.63, 8.25, 10.5], [3.98, 6.64, 10.69], [6.29, 8.86, 11.04], [3.98, 9.07, 12.68], [8.69, 9.6, 12.99], [5.46, 6.57, 12.96], [2.46, 6.82, 13.2], [4.13, 5.54, 15.07], [3.01, 8.25, 15.28], [7.03, 2.65, 14.69], [5.72, 7.72, 15.8], [8.06, 7.55, 17.38], [5.59, 5.35, 17.74], [3.24, 7.01, 17.8], [0.94, 4.91, 18.1], [4.15, 9.36, 19.73], [1.77, 7.23, 20.04], [7.14, 8.82, 20.13], [4.78, 6.67, 20.43], [7.12, 6.45, 22.04], [5.62, 9.09, 22.36], [2.44, 5.9, 22.43], [8.6, 8.59, 22.77], [3.28, 8.29, 24.34], [8.59, 6.21, 24.62], [6.22, 7.8, 24.83], [3.92, 5.6, 25.1], [5.32, 0.3, 3.05], [3.79, 1.77, 4.23], [2.28, 3.23, 5.39], [8.47, 4.71, 6.54], [6.11, 1.38, 7.71], [4.61, 2.86, 8.87], [3.1, 4.32, 10.03], [0.75, 0.96, 11.23], [5.33, 4.03, 13.53], [6.95, 2.53, 12.3], [3.24, 4.52, 17.14], [4.76, 3.04, 18.33], [6.26, 1.58, 19.53], [0.09, 0.1, 20.69], [2.43, 3.44, 21.82], [3.92, 1.96, 22.98], [5.41, 0.53, 24.17], [7.76, 3.89, 25.32], [6.16, 5.1, 3.05], [4.64, 6.57, 4.23], [3.12, 8.03, 5.39], [9.31, 9.51, 6.54], [6.96, 6.19, 7.72], [5.45, 7.68, 8.88], [3.97, 9.12, 10.09], [1.6, 5.77, 11.19], [7.78, 7.33, 12.32], [6.34, 8.88, 13.63], [8.08, 7.54, 14.8], [1.76, 6.09, 15.88], [4.12, 9.3, 17.15], [5.64, 7.81, 18.32], [7.15, 6.35, 19.47], [0.93, 4.9, 20.65], [3.28, 8.22, 21.82], [4.78, 6.76, 22.98], [6.26, 5.33, 24.19], [8.6, 8.69, 25.32], [-0.46, 0.23, 15.1]], "top_of_the_easiest_route_A": [[5.3, 4.05, 1.02], [6.82, 1.18, 1.32], [2.38, 4.43, 1.5], [3.8, 1.88, 1.7], [5.43, 0.67, 26.75], [0.71, 0.08, 27.03], [3.82, 3.08, 27.09], [7.02, 2.82, 27.39], [6.14, 8.85, 1.02], [7.67, 5.98, 1.32], [3.22, 9.23, 1.5], [4.64, 6.68, 1.7], [6.27, 5.47, 26.75], [1.55, 4.88, 27.03], [4.67, 7.88, 27.09], [7.87, 7.62, 27.39], [1.46, 2.08, 0.71], [7.63, 3.55, 1.82], [1.59, 2.34, 26.37], [3.09, 0.71, 27.65], [2.31, 6.88, 0.71], [8.48, 8.35, 1.82], [2.43, 7.14, 26.37], [3.93, 5.51, 27.65], [1.45, 2.05, 3.25], [3.85, 4.22, 3.66], [6.15, 2.6, 3.7], [8.48, 4.71, 3.99], [5.29, 0.2, 5.6], [7.64, 2.35, 5.91], [2.3, 0.73, 6.03], [4.65, 2.9, 6.32], [2.28, 3.15, 7.93], [3.8, 0.47, 8.22], [6.98, 3.67, 8.33], [0.81, 0.99, 8.64], [6.13, 1.31, 10.23], [0.79, 3.42, 10.49], [3.09, 1.8, 10.54], [5.51, 3.99, 11.0], [3.29, 4.48, 12.55], [7.84, 4.73, 12.9], [4.59, 1.57, 12.68], [1.77, 2.15, 13.04], [3.38, 0.58, 14.95], [1.1, 4.29, 15.31], [6.2, 1.61, 14.98], [3.38, 3.09, 14.86], [7.1, 2.83, 17.63], [4.94, 0.66, 17.48], [2.48, 2.19, 17.86], [0.23, 0.1, 18.17], [3.23, 4.66, 19.66], [0.94, 2.42, 20.12], [6.26, 4.09, 20.18], [3.88, 1.93, 20.44], [6.27, 1.68, 22.06], [4.76, 4.31, 22.39], [1.6, 1.12, 22.48], [7.76, 3.8, 22.79], [2.42, 3.51, 24.35], [7.74, 1.42, 24.62], [5.38, 3.01, 24.83], [3.07, 0.82, 25.1], [2.3, 6.84, 3.26], [4.7, 9.02, 3.66], [6.99, 7.41, 3.69], [9.32, 9.51, 4.0], [6.14, 5.01, 5.59], [8.48, 7.15, 5.9], [3.14, 5.54, 6.02], [5.49, 7.68, 6.32], [3.13, 7.93, 7.91], [4.63, 5.3, 8.24], [7.81, 8.48, 8.32], [1.65, 5.82, 8.66], [6.99, 6.08, 10.24], [1.62, 8.19, 10.54], [3.98, 6.61, 10.68], [6.34, 8.75, 10.96], [3.96, 8.92, 12.59], [8.6, 9.53, 12.84], [5.57, 6.43, 12.88], [2.23, 6.83, 13.38], [4.1, 5.73, 15.08], [2.99, 8.56, 15.2], [7.38, 4.31, 15.47], [5.67, 7.74, 15.76], [8.12, 7.74, 17.79], [5.63, 5.44, 17.74], [3.32, 7.1, 17.81], [0.99, 5.1, 18.07], [4.16, 9.37, 19.72], [1.79, 7.28, 20.03], [7.08, 8.88, 20.18], [4.78, 6.72, 20.42], [7.11, 6.47, 22.06], [5.6, 9.1, 22.39], [2.43, 5.93, 22.44], [8.6, 8.62, 22.78], [3.28, 8.3, 24.35], [8.58, 6.22, 24.63], [6.23, 7.81, 24.84], [3.92, 5.6, 25.1], [5.32, 0.29, 3.05], [3.8, 1.74, 4.23], [2.29, 3.2, 5.38], [8.48, 4.68, 6.52], [6.14, 1.35, 7.71], [4.63, 2.84, 8.85], [3.15, 4.3, 10.05], [0.79, 0.91, 11.19], [6.88, 2.44, 12.38], [5.27, 3.64, 16.14], [5.49, 3.98, 13.68], [3.1, 4.51, 17.0], [4.71, 3.12, 18.42], [6.22, 1.6, 19.54], [0.11, 0.13, 20.72], [2.42, 3.48, 21.83], [3.92, 1.99, 22.97], [5.4, 0.54, 24.17], [7.76, 3.9, 25.32], [6.17, 5.09, 3.05], [4.65, 6.54, 4.22], [3.14, 8.0, 5.37], [9.32, 9.48, 6.54], [6.99, 6.14, 7.71], [5.48, 7.61, 8.86], [3.98, 9.06, 10.04], [1.61, 5.76, 11.21], [7.86, 7.23, 12.33], [6.31, 8.76, 13.48], [1.77, 6.53, 15.94], [4.2, 9.46, 17.14], [5.7, 7.89, 18.27], [7.13, 6.37, 19.52], [0.92, 4.93, 20.63], [3.28, 8.24, 21.83], [4.77, 6.77, 22.99], [6.25, 5.34, 24.19], [8.6, 8.7, 25.32], [-0.2, 2.3, 15.58]]}, "notes_on_the_results": {"doubts": ["For Cl in place of Cu, with one Cu vacancy, at the boundary: its lowest form has an atom on another element's site, and might come apart. Such forms weren't sought systematically, so other cells may have one that was missed. In r²SCAN, at the relaxations' settings, it lies 0.32 eV under the lowest relaxed form with none, from which its barriers would be that much lower.", "For Cl in place of Cu, with one Cu vacancy, at the boundary: its route along [01-1] passes a form with an atom on another element's site, and such routes weren't sought systematically.", "For Cl in place of Cu, with one Cu vacancy, at the boundary: its route along the normal to [01-1] passes a form with an atom on another element's site, and such routes weren't sought systematically.", "For Cl in place of Cu, with one Cu vacancy, at the boundary: its highest hop along [01-1] moves 5 atoms at once, by 8.8 Å in all, in a cell only 8.4 Å wide, so its barrier may depend on that width.", "For Cl in place of Cu, with one Cu vacancy, at the boundary: its highest hop along the normal to [01-1] moves 5 atoms at once, by 8.8 Å in all, in a cell only 8.4 Å wide, so its barrier may depend on that width.", "For Cl in place of Cu, with one Cu vacancy, in the perfect crystal: its lowest form has an atom on another element's site, and might come apart. Such forms weren't sought systematically, so other cells may have one that was missed. The relaxed hops of its routes don't pass that form, so its barriers assume equilibrium between the forms, and leaving it may take more.", "For Cl in place of Cu, with one Cu vacancy, in the perfect crystal: its route in any direction passes a form with an atom on another element's site, and such routes weren't sought systematically."]}, "run_times": ["search for forms and paths on the learned potential PET-MAD (143 atoms): 7,761 s on 16 vCPUs (AMD EPYC).", "r²SCAN relaxations of forms, paths and saddles in the DFT code, 8 runs (143 atoms): 14 to 101 s each on one H100.", "force constants on the learned potential PET-MAD, from which DFT's optimiser starts, 6 runs (143 atoms): 43 to 208 s each on 8 vCPUs (AMD EPYC, Intel Xeon).", "search for forms and paths on the learned potential PET-MAD, 9 runs (95 to 143 atoms): 2 to 2,061 s each on 8 vCPUs (AMD EPYC, Intel Xeon).", "r²SCAN single point, with a search for lower electronic states, in the DFT code, 8 runs (143 atoms): 32 to 46 s each on one H100.", "PBEsol stresses of the perfect crystal, for its lattice, in the DFT code (6 atoms): 51 s on 16 vCPUs (AMD EPYC).", "PBEsol single point, with a search for lower electronic states, in the DFT code, 4 runs (143 to 144 atoms): 17 to 20 s each on one H100.", "RPBE stresses of the perfect crystal, for its lattice, in the DFT code (6 atoms): 49 s on 16 vCPUs (AMD EPYC).", "RPBE single point, with a search for lower electronic states, in the DFT code, 4 runs (143 to 144 atoms): 18 to 33 s each on one H100.", "r²SCAN single point, with a search for lower electronic states, in the DFT code (144 atoms): 30 s on one H200.", "r²SCAN relaxations of forms, paths and saddles in the DFT code, 10 runs (95 atoms): 142 to 507 s each on 8 vCPUs (AMD EPYC, AMD EPYC 9755).", "r²SCAN single point, with a search for lower electronic states, in the DFT code, 8 runs (95 to 96 atoms): 247 to 669 s each on 8 vCPUs (AMD EPYC, AMD EPYC 9755, Intel Xeon).", "PBEsol single point, with a search for lower electronic states, in the DFT code, 4 runs (95 to 96 atoms): 145 to 199 s each on 8 vCPUs (AMD EPYC, AMD EPYC 9755).", "RPBE single point, with a search for lower electronic states, in the DFT code, 4 runs (95 to 96 atoms): 126 to 188 s each on 8 vCPUs (AMD EPYC, AMD EPYC 9755)."]}